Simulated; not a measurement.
{"formula": "Li2PdO2", "space_group": "Immm", "property": "point defect", "of": {"defect": "Li vacancy"}, "method": {"name": "r²SCAN supercell at one k-point, searched from several starting structures in PBEsol, corrected for its size, and set against HSE06's band edges", "program": "VASP 6.6.1, with our DFT code for the band edges and the permittivity, and pydefect 0.10.1 for the correction", "known_error": "This sort of defect wasn't checked systematically, but donors' levels deeper than 0.1 eV were 0.4 eV from measured ones on average, and anion vacancies' 0.6 eV, and localised holes were up to 0.8 eV too deep; formation energies were 0.5 eV off for Schottky and Frenkel pairs, nearly all in halides, and a like calculation of neutral oxygen vacancies was 0.8 eV off."}, "notes": ["Charges from +1 to −1 were calculated, in a supercell of 80 atoms whose images lie 9.6 Å apart. There, at one mean-value k-point, away from Γ, VASP relaxed eight defect structures with PBEsol, and then, with r²SCAN, the best at each charge that the defect held. A relaxation stops, often at its first step in the second functional, once it is predicted to gain under 4 meV more in the first or 8 meV in the second, and that gain is counted. One that runs out of steps may have up to 50 meV left. The size correction (after Kumagai and Oba) uses a static permittivity of 5.7 to 14.4 by axis.", "In such a compound of Pd, HSE06's gap may be too wide as well as too narrow, and the levels' depths err with it. The edges' error also passes into the formation energies of charged states, and of those with a shallow or localised carrier.", "The remaining notes are on the crystal's structure and ground state.", "In our tests on compounds of Rh, Ir, Pd, Pt or Au with oxygen or a halogen, the gap in r²SCAN was typically 30 to 50% narrower than HSE06's, which may itself be too wide."], "caution": "Some of these results are doubtful; see the notes after them.", "values": {"host_band_gap_eV": 3.2, "stable_charges": [0, -1], "further_charges_may_be_stable": true, "transition_levels": [{"charges": "0/-1", "above_valence_band_eV": 0.81, "below_conduction_band_eV": 2.38, "kind": "hole localised at the defect"}], "formation_energy_with_fermi_level_at_valence_band_top_eV": {"0": 1.35, "-1": 2.17}, "formation_energy_with_fermi_level_in_mid_gap_eV": 0.57, "growth_for_these_energies": {"favours_the_defect": "most", "chemical_potentials_from_elements_at_0_K_eV": {"Li": -2.52}, "in_equilibrium_with": ["solid Li₂PdO₃ from the Materials Project", "solid LiPd₃O₄ (structure by analogy)"]}, "opposite_growth": {"chemical_potentials_from_elements_at_0_K_eV": {"Li": -2.2}, "in_equilibrium_with": ["elemental Pd", "solid Li₂O from the Materials Project"], "adds_to_formation_energy_eV": 0.32}, "unpaired_electrons": {"0": 1, "-1": 0}}, "structure": {"cell": {"a": 2.991, "b": 3.743, "c": 9.203}, "sites": [["Li", "4i", 0, 0, 0.2992], ["Pd", "2a", 0, 0, 0], ["O", "4j", 0.5, 0, 0.1509]], "relaxed_in": "r²SCAN", "starting_structure": "a measured one from the Crystallography Open Database"}, "ground_state": {"method": "r²SCAN", "program": "our DFT code", "energy_above_hull_meV_per_atom": 0, "magnetic_order": "none"}, "notes_on_the_results": {"notes": ["Aligned by the mean electrostatic potential, HSE06's valence-band top lies 0.96 eV below r²SCAN's, and its conduction-band bottom 0.66 eV above r²SCAN's, whose gap is 1.57 eV with the supercell's settings. Unless it is said below, a deep level stays put while those edges move, so its depth changes by that edge's shift.", "At the level (0/−1) the hole is localised on and around one Pd (one with 4 O neighbours). Its energy is taken from the orbital that it empties, in the distorted cell with that orbital filled, since r²SCAN would spread it out, and moves with the valence-band top from r²SCAN to HSE06. In our tests holes that spread this far over their neighbours came out 0.2 to 0.3 eV too deep in a cell of the usual size. It isn't known whether the defect can turn positive, since no starting structure put a second hole into the first one's distortion.", "At a charge of −1, its 4 nearest O (at first 1.93 to 2.02 Å away) move about 0.1 Å outwards. At a charge of 0 the defect has the localised hole. 26% of its orbital is on one Pd, with 26% on another Pd and 34% in all on three O, up to 4.6 Å away. The first Pd's 4 bonds to O, of 2.01 to 2.05 Å, shorten by between 0.00 and 0.06 Å.", "The following capture's numbers are only for information, and aren't settled, since the carrier is loosely trapped, and in GaN such a one's emission came out 0.8 eV too low. At a charge of 0 the defect can capture an electron from the conduction-band bottom, which frees 2.38 eV. The atoms then move, by 0.8 amu^½ Å in mass-weighted distance, and give 0.47 eV to phonons, so the emission peaks at 1.92 eV. Of that relaxation, 0.19 eV is the correction for the cell's size, mostly for the ions' polarisation beyond it. The motion and its forces are only those within the cell. By the forces that set off that motion, the phonons' mean energy is 72 meV, and so the Huang–Rhys factor is 6.4. That makes the band 0.43 eV wide at half its height in the cold, and 0.46 eV at 300 K. The two states' parabolas cross 2.0 eV up, which is the classical barrier to capture without light. Any error in HSE06's gap passes into these energies.", "By this method a hole also traps itself in the perfect crystal, by perhaps 0.23 eV, so no more than the rest of its depth binds it to the defect.", "O₂ is taken as no richer than at 1000 K and 1 bar, and all else is at 0 K. With the Fermi level less than 1.03 eV below the conduction-band bottom its energy is below zero, so it would form until it had pushed the Fermi level back."]}, "run_times": {"this_property": ["Our DFT code, r²SCAN single point (5 atoms, 200 k-points): 5 s on 4 vCPUs (AMD EPYC).", "Our DFT code, HSE06 single point with band energies (5 atoms, 243 k-points, bands at 6 k-points): 20 s on 16 vCPUs (AMD EPYC).", "Our DFT code, r²SCAN single point with band energies (5 atoms, 384 k-points, bands at 4 k-points): 7 s on 4 vCPUs (AMD EPYC).", "Our DFT code, r²SCAN DFPT Γ-point phonons, permittivity and Born charges with their ground state (5 atoms, 320 k-points, further k-points of its own for the field's response): 16 s on 16 vCPUs (AMD EPYC).", "pydefect, finite-size charge corrections, 15 runs: 2 to 6 s each on 4 vCPUs (AMD EPYC), summing to 50 s.", "Its runs, timed or not, include those on the perfect crystal, and any on an element, but not those behind its hull of competing phases."]}}